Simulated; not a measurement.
{"formula": "BaCaAg2As2", "space_group": "P-3m1", "property": "surface energy and band edges", "of": {"face": "(0 0 0 1)", "termination": "half a plane of Ba, with As at 2.22 Å beneath it as cut"}, "method": {"name": "r²SCAN+rVV10 on a slab, with HSE06 for the band edges that are marked so", "program": "dft", "known_error": "In our tests on ten faces, ionisation energies were on average 0.4 eV off in HSE06 and 0.8 in r²SCAN, and up to 1.1 and 1.7 too low (MgO), and seven faces' affinities 0.3 and 0.4 eV off on average, and up to 0.9 and 1.2; the surface energy is untested."}, "notes": ["The band edges given are the crystal's own.", "The surface stress is rough: in our test on one face of a metal, it went from 0.8 to 1.9 N/m with the mesh and the thickness.", "The cut leaves half of one plane on each side, and a face that ends in a whole plane can have very different values.", "The cut breaks 16.9 Ba–As (3.43 Å) bonds per nm², for the two new faces together.", "The slab is bare and stoichiometric. A learned potential (PET-OMat) chose its cut and starting positions, from which r²SCAN+rVV10 relaxed it, with its middle held. A reconstruction may have been missed."], "caution": "Some of these results are doubtful; see the notes after them.", "values": {"surface_energy_J_per_m2": 0.98, "ionisation_energy_eV": 1.42, "electron_affinity_eV": 1.12, "ionisation_energy_hse06_eV": 1.2, "electron_affinity_hse06_eV": 0.62, "work_function_eV": 1.73, "gap_at_face_eV": 0.0, "tensile_surface_stress_averaged_over_directions_N_per_m": 0.4, "outer_atoms_move_out_from_slab_middle_A": {"Ba": -0.39}}, "structure": {"cell": {"a": 4.533, "c": 8.227}, "sites": [["Ba", "1a", 0, 0, 0], ["Ca", "1b", 0, 0, 0.5], ["Ag", "2d", "1/3", "2/3", 0.2897], ["As", "2d", "1/3", "2/3", 0.7307]], "relaxed_in": "r²SCAN+rVV10", "starting_structure": "a calculated one from the Alexandria database", "slab": {"atoms": 36, "thickness_A": 24.7, "surface_cell": {"a": 4.53, "b": 7.85, "gamma": 90.0}}}, "ground_state": {"method": "r²SCAN+rVV10", "program": "dft", "energy_above_hull_meV_per_atom": 18, "magnetic_order": "none"}, "notes_on_the_results": {"notes": ["Those differ slightly, which adds to the error of any difference between the runs, and can by itself fail a check.", "The ionisation energy lies outside the usual range, so it may be wrong.", "The face has states of its own at the Fermi level. Moments or a larger reconstruction could open a gap and lower the energy.", "In the slab's middle the Fermi level lies 0.3 eV under the crystal's gap. In a thick crystal, charge would pass between the face and the inside and bend the bands, so the ionisation energy and the affinity may be too low by about as much.", "HSE06 was run on a mesh that is coarse for a slab with no gap, so its band edges are less sure.", "HSE06 changes the step in potential across the face by 0.4 eV, far more than usual, so its band edges are less sure.", "The remaining notes are on the crystal's structure and ground state.", "In r²SCAN+rVV10, a gap as narrow as this crystal's is often half the real one, or less."]}, "run_times": {"this_property": ["The learned potential PET-OMat, first guess at the structure, which DFT may not use (6 atoms): 7 s on 4 vCPUs (AMD EPYC).", "The learned potential PET-OMat, screening and relaxations of candidate slabs, 3 runs (at most 128 atoms): from 32 s (1 face) to 4.4 min (12 faces) on 16 vCPUs, summing to 6.5 min.", "r²SCAN+rVV10 relaxation in a fixed cell, 7 runs (cell with vacuum): from 25 s (24 atoms, 40 k-points, 4 steps) to 2.7 min (72 atoms, 9 k-points, 5 steps) on 16 vCPUs, summing to 8.8 min.", "r²SCAN+rVV10 single point, 8 runs: from 14 s (12 atoms, 120 k-points) to 2.1 min (72 atoms, 12 k-points, cell with vacuum) on 16 vCPUs (Intel Xeon), summing to 6.5 min.", "r²SCAN+rVV10 single point (6 atoms, 252 k-points): 46 s on 4 vCPUs (Intel Xeon).", "r²SCAN+rVV10 single point with band energies, 2 runs (cell with vacuum): 3.9 min (42 atoms, 21 k-points, bands at 18 k-points) and 5.6 min (72 atoms, 12 k-points, bands at 14 k-points) on 16 vCPUs (Intel Xeon).", "r²SCAN+rVV10 single point with band energies, 2 runs (6 atoms, bands at 1 k-point): 7 s (144 k-points) and 7 s (196 k-points) on 4 vCPUs (Intel Xeon).", "HSE06 single point with band energies (6 atoms, 144 k-points, bands at 2 k-points): 29 s on 16 vCPUs (AMD EPYC).", "HSE06 single point, 2 runs (cell with vacuum): 2.7 min (30 atoms, 8 k-points) and 3.4 min (48 atoms, 4 k-points) on 16 vCPUs (Intel Xeon).", "r²SCAN+rVV10 single point, 3 runs (cell with vacuum): from 45 s (24 atoms, 15 k-points) to 3.3 min (36 atoms, 84 k-points) on 16 vCPUs (Intel Xeon), summing to 6.3 min.", "HSE06 single point (24 atoms, 15 k-points, cell with vacuum): 12 min on 16 vCPUs (Intel Xeon).", "Together these used 15 vCPU-hours.", "These runs were for 3 cuts of its faces together."]}}